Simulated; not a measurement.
{"material": "amorphous Ge₃₈As₃₂S₃₀", "nominal_atomic_percent": {"As": 32.0, "Ge": 38.0, "S": 30.0}, "how_its_cells_were_made": "A learned potential (a NEP) cooled 6 melts of about 100 atoms (starting temperature 1200 K) at 0.7 K/ps, under 0.3 GPa, and another, PET-MAD, annealed them. VASP, in r²SCAN+rVV10 without spin, then relaxed each glass's atoms and volume at 0 K. The melts were cooled under a load, which was chosen to bring six trial glasses near their measured densities. So fast a quench leaves more disorder than a real glass has, and the composition may really crystallise or unmix.", "cell": "Number 2 of 6. One cell's values scatter about the glass's.", "atoms_in_the_cell": {"As": 32, "Ge": 38, "S": 30}, "structure": {"method": "A learned potential's quench, last relaxed in r²SCAN+rVV10 by our DFT code.", "cubic_cell_side_angstrom": 13.401, "positions_angstrom": {"As": [[1.98, 2.45, 1.25], [7.83, 7.34, 10.02], [6.29, 7.31, 8.12], [7.58, 11.22, 7.66], [2.12, 5.33, 9.4], [3.53, 8.25, 2.08], [7.45, 4.99, 10.82], [10.54, 9.22, 5.2], [7.14, 8.37, 2.94], [4.26, 4.07, 12.62], [11.33, 5.77, 10.45], [3.92, 8.56, 13.0], [9.5, 5.91, 6.62], [2.63, 10.73, 12.71], [6.8, 5.85, 0.8], [4.63, 12.23, 12.97], [7.58, 0.15, 4.64], [6.84, 11.3, 5.33], [7.47, 7.15, 5.96], [5.57, 6.05, 12.09], [0.0, 8.37, 7.84], [4.3, 1.96, 5.71], [4.14, 4.35, 6.38], [3.11, 1.79, 9.41], [5.31, 10.01, 2.5], [1.87, 0.92, 11.39], [11.25, 7.09, 4.25], [0.73, 2.83, 12.53], [6.59, 1.36, 6.54], [6.02, 9.81, 0.13], [11.14, 9.18, 8.26], [7.83, 8.1, 0.59]], "Ge": [[1.35, 1.74, 6.65], [12.08, 13.19, 4.23], [8.3, 3.56, 1.03], [13.21, 0.33, 10.16], [10.72, 1.73, 8.04], [3.82, 11.53, 10.7], [2.16, 12.71, 2.9], [9.77, 11.75, 10.71], [2.33, 4.56, 4.71], [3.64, 7.29, 7.54], [3.59, 0.41, 1.15], [11.16, 13.2, 13.38], [6.26, 13.2, 8.4], [10.97, 7.96, 11.78], [12.76, 7.73, 2.32], [13.0, 6.83, 5.96], [2.07, 4.76, 11.79], [8.23, 12.41, 0.95], [2.01, 11.63, 6.43], [1.26, 6.16, 1.59], [5.0, 6.22, 2.5], [1.66, 10.25, 2.66], [11.9, 10.43, 10.27], [11.0, 5.07, 1.14], [9.91, 0.27, 5.48], [9.96, 6.98, 8.8], [5.83, 5.48, 4.82], [3.73, 12.89, 8.54], [4.94, 2.64, 3.4], [7.91, 0.65, 10.21], [13.22, 6.18, 9.02], [3.29, 4.36, 2.44], [5.79, 9.69, 8.21], [8.56, 10.05, 4.01], [0.28, 0.97, 2.54], [12.19, 10.69, 4.1], [8.12, 3.61, 7.19], [4.98, 2.73, 10.69]], "S": [[9.68, 0.96, 1.08], [11.03, 7.33, 0.78], [5.59, 0.97, 2.06], [3.41, 12.43, 4.72], [11.12, 0.44, 11.15], [12.76, 10.07, 1.93], [13.26, 13.08, 0.52], [9.1, 2.71, 9.23], [12.64, 4.97, 7.15], [9.58, 4.55, 2.74], [1.22, 6.58, 12.73], [1.57, 6.68, 4.83], [0.07, 13.25, 6.07], [0.75, 2.96, 4.81], [3.99, 9.57, 6.9], [0.12, 11.73, 9.27], [6.02, 4.17, 9.22], [10.28, 2.54, 5.98], [13.0, 9.09, 11.69], [6.91, 3.68, 3.94], [10.01, 4.11, 12.84], [9.51, 11.63, 2.76], [10.23, 13.01, 7.7], [12.8, 2.14, 8.78], [6.6, 1.68, 11.79], [10.02, 11.26, 13.04], [3.01, 7.39, 9.77], [13.01, 4.51, 1.92], [5.45, 9.94, 10.42], [0.84, 9.95, 4.85]]}}, "density": {"method": "The volume that VASP's r²SCAN+rVV10 gave after the learned potential's quench.", "known_error": "It was about 4% under the measured density in 32 chalcogenide glasses and films.", "g_per_cm3": 4.22}, "thermal_conductivity": {"method": "Calculated by the harmonic theory of Allen and Feldman, in r²SCAN+rVV10 without spin, by our plane-wave PAW DFT code. That relaxed the cell's atoms again at its volume, to 0.003 eV/Å, and found its force constants by perturbation theory, at 300 eV and Γ. They were interpolated to 4×4×4 wavevectors. The long-ranged forces of the Born charges are left out in this cell, where the filled and empty levels at that k-point, which may be a defect's, lie within 0.5 eV, and the levels there are smeared by 0.05 eV. A mode's diffusivity sums its couplings to the others by the heat flux, and we gave that sum's delta function a Gaussian's standard deviation of 0.54 meV, which is four spacings of the lower half of the modes. The modes have Bose–Einstein statistics, and the structure is frozen at every temperature. Anharmonicity, the long free paths of sound waves, any electrons' heat and a film's interfaces are left out.", "known_error": "It usually reads low, and it failed its check on changes. For about 35 chalcogenide glasses and films at room temperature, it gave a median of about 0.75 of the measured value, and 0.6 to 1.15 for eight in ten. Most bulk selenides read about 0.7, as did Ge₂Sb₂Te₅, the best-measured film, while one laboratory's films and two Te-rich glasses mostly read high. It followed the changes among bulk Ge–Ga–Se glasses, but among like tellurides it did worse than assuming none. Other temperatures are unchecked, and many such glasses soften or crystallise below 600 K.", "at_300_k_w_per_m_k": 0.229, "along_x_y_and_z_at_300_k_w_per_m_k": [0.227, 0.243, 0.217], "by_temperature_w_per_m_k": {"100 K": 0.196, "150 K": 0.214, "200 K": 0.222, "250 K": 0.226, "300 K": 0.229, "400 K": 0.231, "500 K": 0.232, "600 K": 0.233}}, "run_times": ["r²SCAN+rVV10 relaxation, perturbation theory and Allen–Feldman sums in our DFT code (100 atoms): 654 s on 16 vCPUs (AMD EPYC)."]}